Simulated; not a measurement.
{"formula": "Zn4Se3S", "space_group": "R3m", "property": "point defect", "of": {"defect": "Se on Zn's site", "site": ["Zn", "3a", 0, 0, 0]}, "method": {"name": "HSE06 supercell at one k-point, with the atoms held where r²SCAN left them after a search in PBEsol, and corrected for its size", "program": "VASP 6.6.1, with our DFT code for the band gap and the permittivities, and pydefect 0.10.1 for the correction", "known_error": "This sort of defect wasn't checked systematically, but donors' levels deeper than 0.1 eV were 0.3 eV from measured ones on average, and anion vacancies' 0.5 eV."}, "notes": ["Only the nearest neighbours are listed, so longer bonds may be left out.", "The remaining notes are on the crystal's structure and ground state.", "The gap in r²SCAN is typically 20 to 30% too narrow, by our tests."], "caution": "Some of these results are doubtful; see the notes after them.", "values": {"host_band_gap_eV": 2.47, "stable_charges": [2, 1, 0, -2], "further_charges_may_be_stable": true, "transition_levels": [{"charges": "+2/+1", "above_valence_band_eV": 0.15, "below_conduction_band_eV": 2.32}, {"charges": "+1/0", "above_valence_band_eV": 0.49, "below_conduction_band_eV": 1.98}, {"charges": "0/-2", "above_valence_band_eV": 1.75, "below_conduction_band_eV": 0.72}]}, "structure": {"cell": {"a": 3.957, "c": 38.791}, "sites": [["Zn", "3a", 0, 0, 0], ["Zn", "3a", 0, 0, 0.2482], ["Zn", "3a", 0, 0, 0.4966], ["Zn", "3a", 0, 0, 0.7448], ["Se", "3a", 0, 0, 0.3114], ["Se", "3a", 0, 0, 0.5598], ["Se", "3a", 0, 0, 0.8081], ["S", "3a", 0, 0, 0.0602]], "relaxed_in": "r²SCAN", "starting_structure": "a calculated one from the Alexandria database"}, "ground_state": {"method": "r²SCAN", "program": "our DFT code", "energy_above_hull_meV_per_atom": 9, "magnetic_order": "none"}, "notes_on_the_results": {"notes": ["Charges from +4 to −2 were calculated, in a supercell of 56 atoms whose images lie 10.5 Å apart. There, at one mean-value k-point, away from Γ, VASP relaxed 25 defect structures with PBEsol, and then, with r²SCAN, the best at each charge that the defect held. A relaxation stops, often at its first step in the second functional, once it is predicted to gain under 4 meV more in the first or 8 meV in the second, and that gain is counted. One that runs out of steps may have up to 50 meV left. The size correction (after Kumagai and Oba) uses a static permittivity of 9.2 to 9.3 by axis. Of three sites it is on the one that is lowest at a charge of +4, by 0.30 and 0.47 eV in PBEsol. Its other charges were started only there, and on another site its levels may differ. Of the four sites that Zn has, only three were calculated.", "VASP then ran HSE06 on five of the defect's structures and on the perfect cell, with the atoms held. Those are the states that were stable in r²SCAN or might become so, and the hybrid hasn't tested any other charge. The valence-band top is the perfect cell's highest level, moved by r²SCAN's step from its k-point to the true top, and the gap of 2.5 eV is HSE06's by our DFT code.", "As the Fermi level rises through the gap, the defect's charge seems to go from +2 to +1, then 0, then −2. (+2/+1) lies 0.15 eV above the valence-band top and 2.32 eV below the conduction-band bottom. (+1/0) lies 0.49 eV above the valence-band top and 1.98 eV below the conduction-band bottom. (0/−2) lies 1.75 eV above the valence-band top and 0.72 eV below the conduction-band bottom. It takes more than one electron at once (negative U), and there the charge −1 lies 0.10 eV higher.", "Counting from the valence-band top, the study from r²SCAN's energies, in the same gap, has (+2/+1) at 0.17 eV; (+1/0) at 0.55 eV; (0/−2) at 1.69 eV.", "At a charge of +2, it has 1 S at 2.45 Å and 3 Se at 2.56 to 2.62 Å, where Zn had 1 S at 2.33 Å and 3 Se at 2.44 Å. At a charge of +1, with one unpaired electron and 82% of the atoms' spin on two Se, it has 1 S at 2.45 Å and 3 Se at 2.53 to 3.00 Å, where Zn had 1 S at 2.33 Å and 3 Se at 2.44 Å, and lies 0.5 Å off the site. At a charge of 0, it has 3 Se at 2.53 to 2.56 Å, where Zn had 1 S at 2.33 Å and 3 Se at 2.44 Å (of which 1 S is now 3.30 Å away), and lies 0.9 Å off the site. At a charge of −2, it has 1 S at 2.28 Å and 2 Zn at 2.47 to 2.50 Å, where Zn had 1 S at 2.33 Å and 3 Se at 2.44 Å (of which 3 Se are now 2.94 to 3.51 Å away), and lies 1.7 Å off the site, and one S atom has moved 1.2 Å away from the defect's site.", "That near the valence-band top, and at so high a charge, (+2/+1) may not lie in the gap at all, given the error of the correction for the cell's size.", "The study in r²SCAN has these doubts, which the hybrid hasn't tested. A separate search, for the crystal's doping limits, found this defect lower, with a formation energy at the valence-band top of 1.05 eV at a charge of +2, though perhaps on another site. So a stable charge or a level may be missing or wrong here.", "HSE06 often makes so wide a gap too narrow, by a few tenths of an eV or, in the widest, by over 2 eV, so levels may lie further from one edge or both than is given, and one just inside the true gap may be missed."]}, "run_times": {"this_property": ["Our DFT code, r²SCAN single point (8 atoms, 64 k-points): 6 s on 4 vCPUs (Intel Xeon Platinum 8488C).", "Our DFT code, HSE06 single point (8 atoms, 64 k-points): 29 s on 16 vCPUs (AMD EPYC).", "Our DFT code, r²SCAN single point with band energies (8 atoms, 121 k-points, bands at 4 k-points): 11 s on 4 vCPUs (Intel Xeon Platinum 8488C).", "Our DFT code, r²SCAN DFPT Γ-point phonons, permittivity and Born charges with their ground state (8 atoms, 100 k-points, further k-points of its own for the field's response): 3.2 min on 4 vCPUs (AMD EPYC 7R32).", "pydefect, finite-size charge corrections, 28 runs: 2 to 3 s each on 4 vCPUs (AMD EPYC), summing to 67 s.", "Its runs, timed or not, include those on the perfect crystal, and the semilocal search for the defect's structures."]}}